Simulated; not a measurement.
{"formula": "RbTmO2", "space_group": "R-3m", "property": "electronic permittivity and Born charges", "method": {"name": "HSE06 perturbation theory, with the ions held, on the structure from r²SCAN", "program": "our DFT code", "known_error": "In our tests of HSE06 on 19 crystals without moments, the electronic permittivity was typically 2% from the measured one, and at worst 35% too low, but no tested crystal had 4f in the core."}, "notes": ["The indices and the reflectance, at normal incidence, hold well below the gap and above the vibrations, and the polarisability is by Clausius and Mossotti's relation. A single permittivity is a mean over directions, and the single index and the reflectance follow from the mean electronic permittivity. The principal indices are listed lowest first, and the birefringence is their spread.", "Tensors have x along a and y in the plane of a and b, and a Born tensor is that of the atom at its site's listed position, with a row for each direction of the field.", "The structure's stability wasn't tested in HSE06.", "The remaining notes are on the crystal's structure and ground state.", "Tm is calculated as trivalent, with its 4f electrons held in the core, so their moment and levels are left out. Its PAW file is pslibrary's, regenerated with an added f projector that was set by agreement with VASP.", "Tm's empty 4f level may really lie below the conduction band, and narrow the gap.", "The gap in r²SCAN is usually too narrow, unless a real 4f level lies inside it."], "structure": {"cell": {"a": 3.413, "c": 19.455}, "sites": [["Rb", "3a", 0, 0, 0], ["Tm", "3b", 0, 0, 0.5], ["O", "6c", 0, 0, 0.2244]], "relaxed_in": "r²SCAN", "starting_structure": "a measured one from the Crystallography Open Database"}, "values": {"electronic_permittivity": 3.31, "refractive_index": 1.82, "principal_refractive_indices": [1.77, 1.844, 1.844], "birefringence": 0.075, "reflectance_below_the_gap": 0.085, "electronic_polarisability_Å3_per_formula_unit": 6.8, "electronic_permittivity_tensor": [[3.4, 0, 0], [0, 3.4, 0], [0, 0, 3.13]], "born_charges_e": [{"site": "Rb", "mean": 1.28, "tensor": [[1.07, 0, 0], [0, 1.07, 0], [0, 0, 1.69]]}, {"site": "Tm", "mean": 3.54, "tensor": [[4.04, 0, 0], [0, 4.04, 0], [0, 0, 2.53]]}, {"site": "O", "mean": -2.41, "tensor": [[-2.56, 0, 0], [0, -2.56, 0], [0, 0, -2.11]]}]}, "ground_state": {"method": "r²SCAN", "program": "our DFT code", "energy_above_hull_meV_per_atom": 0, "magnetic_order_without_4f_moments": "none"}, "notes_on_the_results": {"notes": ["The field's first k-mesh was too coarse, so HSE06's response is from a finer one."]}, "run_times": {"this_property": ["Our DFT code, HSE06 single point (4 atoms, 49 k-points): 7 s on 16 vCPUs (AMD EPYC).", "Our DFT code, HSE06 DFPT permittivity and Born charges with their ground state (4 atoms, 49 k-points): 91 s on 16 vCPUs (AMD EPYC).", "Our DFT code, HSE06 DFPT permittivity and Born charges with their ground state (4 atoms, 196 k-points, 256-point k-mesh for the field's response in a reduced basis, 672-point k-mesh for the sum of the electric susceptibility, 4×4×4 k-mesh for the exact exchange in that response): 5.9 min on 32 vCPUs (AMD EPYC).", "Together these used 3.6 vCPU-hours."]}}